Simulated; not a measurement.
{"formula": "Hf3Zr4TaN8", "space_group": "R-3m", "property": "orbital make-up of the electronic states", "method": {"name": "r²SCAN, with Löwdin's projections of the states", "program": "our DFT code", "known_error": "In our tests on 61 crystals, our DFT code and VASP agreed within 0.05 eV on a centre and 1 point on a share nine times in ten, but another choice of orbitals often changes a share by 10 to 60% of itself, and typically moves a centre by 0.1 eV, or by 0.3 for an early metal's d and 0.7 for a metal's p."}, "notes": ["Our DFT code projects the states on free atoms' orbitals, made orthogonal by Löwdin's method, and our own script averages over energy, so counts and shares are approximate.", "A shell's centre is the mean energy of the middle 80% of its filled states, over all its element's atoms, and its marks are the means around their 10% and 90% points. Its count includes its share of the bonds, so a formally empty shell has one too.", "What a shell has below the lowest energy that is counted, as in the 2s bands of N, O and F, is left out, so its count can be short.", "Energies are from the Fermi level, and states are counted down to −12 eV. A shell may have gaps between its marks, so its centre is a mean and needn't be a level. Weight in a distant band can pull a mark far out, and the centre too.", "Densities of states are of both spins, and are converged to about 5%, except beside narrow peaks and in dips. Those at the Fermi level are averaged over about 0.1 eV, so beside a steep edge they take in its tail.", "The rest of the states lies in shells that aren't named, such as most elements' outer s, or in no orbital, as between the atoms. Most metals' empty p shells aren't projected on, so their neighbours' counts and shares take in part of that weight.", "These states are calculated without spin–orbit coupling, which would split Hf 5d and Ta 5d."], "structure": {"cell": {"a": 6.409, "c": 15.767}, "sites": [["Hf", "9d", 0.5, 0, 0.5], ["Zr", "3a", 0, 0, 0], ["Zr", "9e", 0.5, 0, 0], ["Ta", "3b", 0, 0, 0.5], ["N", "6c", 0, 0, 0.2463], ["N", "18h", 0.1659, 0.8341, 0.5794]], "relaxed_in": "r²SCAN", "starting_structure": "a calculated one from the Alexandria database"}, "values": {"filled_shells": {"Hf 5d": {"electrons_per_atom": 2.3, "centre_eV": -4.98, "lower_mark_eV": -7.5, "upper_mark_eV": -0.8}, "Zr 4d": {"electrons_per_atom": 2.5, "centre_eV": -4.2, "lower_mark_eV": -7.2, "upper_mark_eV": -0.5}, "Ta 5d": {"electrons_per_atom": 3.3, "centre_eV": -4.47, "lower_mark_eV": -7.3, "upper_mark_eV": -0.5}, "N 2p": {"electrons_per_atom": 4.1, "centre_eV": -5.77, "lower_mark_eV": -7.4, "upper_mark_eV": -3.8}}, "states_at_the_fermi_level_per_eV_per_atom": 0.33, "mean_states_per_eV_per_atom_in_ranges_from_the_fermi_level": {"−1.5 to 0 eV": 0.25, "−0.3 to 0 eV": 0.31, "0 to 0.3 eV": 0.35, "0 to 1.5 eV": 0.37}, "shares_at_the_fermi_level_percent": {"Zr 4d": 44, "Hf 5d": 20, "N 2p": 17, "Ta 5d": 15, "the rest": 4}, "states_at_the_fermi_level_per_eV_per_atom_of_its_element": {"Hf 5d": 0.36, "Zr 4d": 0.58, "Ta 5d": 0.77, "N 2p": 0.11}}, "ground_state": {"method": "r²SCAN", "program": "our DFT code", "energy_above_hull_meV_per_atom": 84, "magnetic_order": "none"}, "notes_on_the_results": {"notes": ["Within 1.5 eV of the Fermi level the density of states, per eV and atom and averaged over about 0.1 eV, is highest (0.43) at the upper end of that range. Within 1.5 eV of the Fermi level it is lowest (0.18) at −1.25 eV."]}, "run_times": {"this_property": ["Our DFT code, r²SCAN single point with density of states (16 atoms, 7×7×7 k-mesh, 13×13×13 k-mesh for the density of states): 25 s on 16 vCPUs (AMD EPYC)."]}}